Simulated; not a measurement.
{"formula": "ZnO", "space_group": "Pbca", "property": "band gap under pressure", "method": {"name": "r²SCAN, from cells of slightly less and more volume with the shape and atoms relaxed, at 0 K", "program": "dft", "known_error": "In our tests of r²SCAN on nine mostly stiff crystals without moments, the gap's dE/d ln V was on average 1.0 eV from the measured one and its dE/dP 7 meV per GPa, though a soft crystal's error per GPa can be many times that."}, "notes": ["The remaining notes are on the crystal's structure and ground state.", "The gap of an oxide of Zn, Cd, In or tetravalent Sn in r²SCAN is often half the real one."], "caution": "The crystal's structure or ground state is in some doubt; see the notes after the results.", "structure": {"cell": {"a": 5.454, "b": 6.428, "c": 5.64}, "sites": [["Zn", "8c", 0.1834, 0.1341, 0.0898], ["O", "8c", 0.1868, 0.6322, 0.4096]], "relaxed_in": "r²SCAN", "starting_structure": "a calculated one from the Alexandria database"}, "values": {"gap_slope_with_pressure_meV_per_GPa": 12.4, "gap_slope_with_log_volume_eV": -1.62, "least_direct_gap_slope_with_log_volume_eV": -1.62, "hydrostatic_bulk_modulus_GPa": 131}, "measured": ["Measured on ZnO (zincite, P63mc): bulk modulus 143.5 GPa (single crystal, 298 K, adiabatic).", "Measured on ZnO (wurtzite, P63mc): bulk modulus 144 GPa (single crystal, average computed from measured stiffnesses).", "Measured on ZnO (P63mc): pressure slope of the gap 24.7 meV/GPa.", "Measured on ZnO (P63mc): pressure slope of the gap 23.5 meV/GPa.", "Measured on ZnO (wurtzite, P63mc): pressure slope of the gap 24.7 meV/GPa (6 K, A valence band)."], "ground_state": {"method": "r²SCAN", "program": "dft", "energy_above_hull_meV_per_atom": 37, "band_gap_eV": 1.24, "magnetic_order": "none"}, "notes_on_the_results": {"notes": ["With 2% less and more volume (steps of 0.02 in ln V), and the shape and atoms relaxed, the pressure changes by +2.68 and −2.56 GPa, which is a bulk modulus of 131 GPa. Each 1% of volume changes a by 0.65%, b by 0.24% and c by 0.10%.", "The r²SCAN gap changes by +33 meV when squeezed and by −32 meV when stretched, so dE/d ln V is −1.62 eV and dE/dP is 12.4 meV per GPa.", "The gap stays direct, so the least direct gap has nearly the same slope.", "The remaining notes are on the crystal's structure and ground state.", "The crystal lies 37 meV per atom above another structure of this formula, a measured one (COD 2300450) in space group P6_3mc."]}, "run_times": {"this_property": ["r²SCAN relaxation in a fixed cell, 8 runs (16 atoms, 200 k-points): from 5 s (1 step) to 23 s (3 steps) on 16 vCPUs, summing to 1.7 min.", "r²SCAN single point with band energies, 3 runs (16 atoms, 48 k-points, bands at 42 k-points): 18 s each on 4 vCPUs (Intel Xeon), summing to 54 s.", "Together these used 31 vCPU-minutes."]}}